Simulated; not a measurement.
{"formula": "Ba2ZnSc(BO3)3", "space_group": "P-1", "property": "phonon spectrum", "method": {"name": "harmonic phonons by finite displacements in r²SCAN", "program": "The DFT code for the forces and phonopy 4.13 for the interpolation, with our own scripts for the force constants and sums", "known_error": "In our tests of r²SCAN on insulators without moments, the highest optical frequency at Γ, without any longitudinal shift, was typically 1.3% from the measured one (91 crystals) and the entropy at 298 K 1.2% (62), with nine in ten within about 6 and 4%, but one soft polar mode was 30% too low."}, "notes": ["The force constants are from frozen waves at 8 distinct wavevectors, on a superlattice that is at least 12 Å across.", "The LO–TO splitting is from Born charges and ε∞ found by perturbation theory with r²SCAN.", "The optical frequencies at Γ are without the shift of the longitudinal modes.", "The sums over the modes are given whether or not the crystal survives to each temperature, and leave out anharmonicity and thermal expansion.", "An instability between the calculated wavevectors could be missed, as could a weak one to a uniform strain.", "The Debye temperature is that of a Debye spectrum with the same mean frequency, and can lie far from the usual one, which rests on the sound waves.", "The dispersion's lines are in the reciprocal axes of the conventional cell, and run from Γ up to the wave that doubles the primitive cell. A point with * is interpolated, which is least sure for the lowest branches, and can make a real mode imaginary. At ζ = 0 the longitudinal modes have their shift for that direction. Only the lowest and the highest modes are listed, and … stands for the rest.", "Wavevectors q are in the reciprocal axes of the conventional cell.", "The remaining notes are on the crystal's structure and ground state.", "The gap in r²SCAN is typically 20 to 30% too narrow, by our tests."], "values": {"has_imaginary_modes": false, "highest_frequency_cm-1": 1364, "optical_frequencies_at_gamma_cm-1": [64, 77, 78, 84, 90, 92, 93, 99, 102, 115, 118, 119, 123, 126, 144, 145, 145, 152, 157, 169, 175, 182, 186, 188, 194, 197, 208, 211, 214, 221, 231, 233, 240, 245, 249, 253, 261, 266, 274, 279, 283, 287, 304, 312, 316, 324, 338, 354, 362, 371, 373, 387, 396, 399, 404, 409, 445, 574, 577, 580, 584, 591, 592, 593, 599, 644, 644, 657, 657, 718, 728, 742, 758, 764, 766, 909, 917, 943, 945, 961, 970, 1212, 1213, 1222, 1223, 1229, 1241, 1257, 1267, 1272, 1277, 1319, 1343], "highest_longitudinal_frequency_at_gamma_cm-1": 1364, "frequencies_at_zone_boundary_cm-1": {"q = (0, 0, 1/2)": [43, 47, 49, 64, 72, 83, 84, 88, 91, 100, 103, 109, 113, 116, 120, 123, 135, 138, 144, 148, 158, 160, 163, 166, 185, 186, 188, 199, 202, 206, 207, 216, 217, 221, 231, 239, 239, 248, 248, 260, 273, 280, 286, 288, 301, 305, 316, 317, 321, 343, 349, 378, 380, 381, 395, 396, 407, 408, 416, 465, 569, 577, 581, 586, 590, 593, 596, 599, 642, 646, 658, 659, 719, 728, 742, 759, 764, 765, 909, 917, 945, 945, 961, 969, 1209, 1220, 1225, 1234, 1234, 1254, 1255, 1270, 1281, 1322, 1342, 1347], "q = (0, 1/2, 1/2)": [50, 58, 59, 68, 75, 78, 81, 85, 95, 97, 102, 102, 112, 114, 120, 123, 131, 134, 149, 153, 154, 160, 165, 170, 177, 183, 187, 197, 199, 209, 210, 215, 219, 228, 232, 243, 245, 247, 256, 261, 262, 269, 284, 286, 289, 303, 306, 318, 318, 351, 358, 368, 379, 386, 392, 395, 408, 410, 448, 451, 572, 580, 582, 584, 586, 590, 600, 601, 642, 644, 657, 660, 719, 734, 741, 761, 764, 764, 909, 917, 945, 946, 963, 966, 1213, 1213, 1222, 1235, 1236, 1244, 1255, 1263, 1269, 1334, 1337, 1349], "q = (1/2, 1/2, 0)": [53, 58, 66, 72, 78, 82, 84, 91, 95, 101, 101, 103, 109, 113, 118, 126, 136, 139, 142, 147, 155, 158, 167, 177, 182, 184, 192, 193, 203, 203, 211, 216, 222, 225, 230, 241, 248, 249, 253, 259, 266, 269, 277, 282, 287, 303, 311, 318, 335, 343, 357, 359, 384, 385, 389, 398, 399, 403, 424, 447, 573, 577, 582, 585, 590, 591, 592, 603, 641, 643, 658, 658, 729, 743, 746, 758, 766, 770, 912, 913, 941, 949, 965, 969, 1209, 1219, 1223, 1228, 1241, 1247, 1250, 1260, 1265, 1298, 1305, 1360], "q = (0, 1/2, 0)": [54, 61, 62, 65, 76, 78, 83, 88, 92, 102, 104, 111, 111, 113, 116, 128, 131, 141, 147, 153, 159, 160, 171, 171, 173, 183, 188, 195, 200, 207, 208, 216, 221, 227, 231, 239, 241, 246, 247, 253, 265, 276, 279, 283, 299, 304, 310, 319, 326, 339, 354, 373, 375, 388, 392, 400, 403, 420, 442, 456, 571, 577, 581, 588, 589, 593, 596, 601, 642, 647, 656, 659, 718, 733, 743, 762, 763, 764, 909, 917, 944, 949, 962, 966, 1216, 1219, 1221, 1230, 1244, 1245, 1247, 1260, 1262, 1333, 1338, 1351], "q = (1/2, 0, 1/2)": [54, 60, 71, 72, 74, 89, 93, 94, 94, 99, 101, 104, 111, 112, 126, 131, 134, 143, 150, 151, 156, 163, 170, 170, 175, 178, 184, 189, 191, 197, 202, 219, 222, 224, 230, 235, 242, 252, 255, 259, 264, 271, 283, 285, 301, 307, 312, 318, 332, 337, 356, 369, 376, 381, 385, 396, 397, 407, 435, 446, 572, 577, 583, 585, 587, 591, 595, 599, 641, 643, 659, 659, 734, 736, 752, 754, 764, 766, 912, 913, 944, 949, 961, 966, 1214, 1217, 1222, 1234, 1244, 1245, 1248, 1276, 1282, 1292, 1318, 1337], "q = (1/2, 0, 0)": [56, 60, 71, 74, 80, 90, 92, 92, 99, 101, 103, 104, 112, 120, 125, 128, 136, 141, 146, 149, 157, 167, 168, 172, 178, 179, 180, 185, 199, 200, 206, 208, 211, 227, 233, 239, 242, 249, 256, 260, 262, 269, 281, 287, 301, 306, 308, 322, 338, 344, 356, 373, 380, 383, 385, 387, 395, 404, 442, 444, 572, 576, 582, 586, 588, 590, 593, 601, 640, 644, 658, 659, 732, 740, 748, 754, 764, 767, 912, 913, 945, 948, 962, 966, 1219, 1221, 1227, 1233, 1241, 1244, 1254, 1255, 1283, 1309, 1323, 1327], "q = (1/2, 1/2, 1/2)": [60, 63, 66, 76, 77, 80, 87, 91, 92, 98, 106, 110, 111, 115, 120, 123, 131, 136, 141, 152, 158, 159, 165, 170, 177, 182, 194, 199, 200, 202, 211, 212, 213, 216, 230, 240, 242, 248, 258, 262, 276, 276, 281, 283, 287, 297, 309, 322, 328, 339, 362, 369, 375, 387, 388, 392, 403, 409, 414, 461, 573, 576, 583, 586, 588, 592, 598, 598, 639, 644, 657, 660, 729, 745, 747, 753, 764, 768, 912, 913, 943, 949, 964, 966, 1214, 1217, 1225, 1234, 1244, 1246, 1259, 1266, 1283, 1286, 1297, 1361]}, "dispersion_cm-1": {"(ζ, 0, 0)": {"ζ = 0": [0, 0, 0, 64, 77, 78, 84, 90, 92, 93, 99, 102, 115, 118, 119, 123, 126, "…", 1272, 1274, 1319, 1323, 1344], "ζ = 1/4*": [41, 46, 62, 71, 77, 84, 89, 91, 94, 98, 101, 104, 110, 112, 118, "…", 1267, 1281, 1312, 1327, 1334], "ζ = 1/2": [56, 60, 71, 74, 80, 90, 92, 92, 99, 101, 103, 104, 112, 120, 125, "…", 1255, 1283, 1309, 1323, 1327]}, "(0, ζ, 0)": {"ζ = 0": [0, 0, 0, 64, 77, 79, 84, 90, 93, 93, 99, 102, 115, 118, 120, 123, 131, "…", 1269, 1272, 1319, 1335, 1347], "ζ = 1/4*": [30, 41, 62, 69, 73, 75, 85, 88, 89, 94, 101, 106, 114, 116, 118, "…", 1263, 1268, 1326, 1337, 1349], "ζ = 1/2": [54, 61, 62, 65, 76, 78, 83, 88, 92, 102, 104, 111, 111, 113, 116, "…", 1260, 1262, 1333, 1338, 1351]}, "(0, 0, ζ)": {"ζ = 0": [0, 0, 0, 64, 77, 79, 84, 90, 93, 93, 100, 102, 115, 118, 122, 123, 126, "…", 1272, 1277, 1319, 1343, 1346], "ζ = 1/4*": [26, 29, 58, 64, 72, 79, 84, 88, 91, 96, 103, 106, 115, 116, 119, "…", 1273, 1278, 1320, 1343, 1346], "ζ = 1/2": [43, 47, 49, 64, 72, 83, 84, 89, 91, 100, 103, 109, 113, 116, 120, "…", 1270, 1281, 1322, 1342, 1347]}}, "density_of_states": {"bin_width_cm-1": 100, "percent_of_modes": [10, 20, 17, 11, 4, 8, 5, 6, 0, 6, 0, 0, 10, 3]}, "mean_frequency_cm-1": 476, "mean_frequency_by_element_cm-1": {"Ba": 102, "Zn": 178, "Sc": 288, "B": 895, "O": 474}, "debye_temperature_of_the_mean_frequency_K": 913, "widest_gap_cm-1": 239, "branch_groups": [{"branches": 60, "range_cm-1": [0, 474], "kinetic_energy_percent": {"O": 55, "Ba": 20}}, {"branches": 8, "range_cm-1": [569, 603], "kinetic_energy_percent": {"O": 89}}, {"branches": 2, "range_cm-1": [639, 647], "kinetic_energy_percent": {"O": 91}}, {"branches": 2, "range_cm-1": [656, 660], "kinetic_energy_percent": {"O": 90}}, {"branches": 6, "range_cm-1": [718, 770], "kinetic_energy_percent": {"B": 76, "O": 23}}, {"branches": 2, "range_cm-1": [909, 917], "kinetic_energy_percent": {"O": 99}}, {"branches": 2, "range_cm-1": [941, 950], "kinetic_energy_percent": {"O": 99}}, {"branches": 2, "range_cm-1": [961, 970], "kinetic_energy_percent": {"O": 99}}, {"branches": 12, "range_cm-1": [1209, 1364], "kinetic_energy_percent": {"B": 73, "O": 26}}], "zero_point_energy_meV_per_atom": 88.6, "vibrational_free_energy_meV_per_atom": {"50 K": 88, "100 K": 87, "200 K": 77, "298 K": 61, "600 K": -21, "1000 K": -181}, "vibrational_entropy_J_per_K_mol_atoms": {"50 K": 1.6, "100 K": 5.4, "200 K": 12.9, "298 K": 18.9, "600 K": 32.4, "1000 K": 44.0}, "isochoric_heat_capacity_J_per_K_mol_atoms": {"50 K": 3.4, "100 K": 8.0, "200 K": 13.5, "298 K": 16.8, "600 K": 21.5, "1000 K": 23.5}, "isochoric_specific_heat_at_298_K_J_per_g_K": 0.478, "mean_on_site_force_constant_N_per_m": {"Ba": 105, "Zn": 173, "Sc": 263, "B": 611, "O": 307}, "rms_displacement_along_one_axis_at_298_K_Å": {"Ba": 0.089, "Zn": 0.094, "Sc": 0.073, "B": 0.081, "O": 0.097}, "rms_displacement_along_one_axis_at_0_K_Å": {"Ba": 0.037, "Zn": 0.045, "Sc": 0.041, "B": 0.053, "O": 0.06}, "rms_displacement_by_axis_at_298_K_Å": {"Ba": {"a": 0.084, "b": 0.094, "c": 0.092}, "Zn": {"a": 0.101, "b": 0.103, "c": 0.085}, "Sc": {"a": 0.078, "b": 0.074, "c": 0.069}, "B": {"a": 0.083, "b": 0.083, "c": 0.079}, "O": {"a": 0.106, "b": 0.102, "c": 0.089}}}, "structure": {"cell": {"a": 6.434, "b": 8.354, "c": 9.123, "alpha": 112.25, "beta": 103.51, "gamma": 102.35}, "sites": [["Ba", "2i", 0.0511, 0.3689, 0.2645], ["Ba", "2i", 0.2411, 0.9076, 0.2971], ["Zn", "2i", 0.4047, 0.2171, 0.0263], ["Sc", "2i", 0.3172, 0.3277, 0.6549], ["B", "2i", 0.1672, 0.9683, 0.6762], ["B", "2i", 0.2763, 0.521, 0.9852], ["B", "2i", 0.4477, 0.6885, 0.62], ["O", "2i", 0.0137, 0.1767, 0.4548], ["O", "2i", 0.1426, 0.3802, 0.8277], ["O", "2i", 0.1705, 0.0058, 0.8376], ["O", "2i", 0.2776, 0.548, 0.6088], ["O", "2i", 0.3091, 0.6998, 0.0104], ["O", "2i", 0.3273, 0.0759, 0.6454], ["O", "2i", 0.3716, 0.4823, 0.1155], ["O", "2i", 0.3857, 0.1902, 0.2266], ["O", "2i", 0.4559, 0.7055, 0.4767]], "relaxed_in": "r²SCAN", "starting_structure": "a calculated one from the Open Quantum Materials Database"}, "ground_state": {"method": "r²SCAN", "program": "dft", "energy_above_hull_meV_per_atom": 0, "magnetic_order": "none"}, "notes_on_the_results": {"notes": ["The zone's boundary is listed only where a wave doubles the cell. The softest mode there has 76% of its kinetic energy on Ba and 15% on O. Ba moves furthest."]}, "run_times": {"this_property": ["r²SCAN single point, 433 runs: from 17 s (32 atoms, 4×4×4 k-mesh) to 2.0 min (64 atoms, 32 k-points) on 16 vCPUs, summing to 6.4 h.", "r²SCAN DFPT permittivity and Born charges with their ground state (32 atoms, 36 k-points, further k-points of its own for the field's response): 36 s on 16 vCPUs (Intel Xeon).", "phonopy, phonon spectrum and thermal properties from given force constants (32 atoms): 17 s on 4 vCPUs (AMD EPYC).", "phonopy, phonon density of states from given force constants (32 atoms): 8 s on 4 vCPUs (AMD EPYC).", "phonopy, phonon dispersion from given force constants (32 atoms): 2 s on 4 vCPUs (AMD EPYC).", "Together these used 103 vCPU-hours."]}}